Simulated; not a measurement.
{"formula": "InSnVBr6", "space_group": "P312", "property": "magnetic ground state among collinear orders", "method": {"name": "r²SCAN+U+rVV10 (U = 1 eV on V)", "program": "dft", "known_error": "On oxides and halides with a U in our tests, it told rightly whether a magnet has a net moment or is an antiferromagnet in 158 of 184, missed measured ordered moments by 0.3 μB on average, and gave an order to 10 of 11 that really have none. Its competing phases and elements may have used any of our builds. Put on one zero, their energies agreed within 0.13 meV per atom in nine of ten, but about one magnetic run in fifty ended in another state."}, "notes": ["The moments are spins alone, and a site's is that within a sphere whose radius is about 0.4 of its atom's shortest bond.", "The values with spin–orbit coupling rest on a further run, with no atom moved and the spins started along c. All the others leave it out.", "In our tests on five chlorides and bromides, the gap in r²SCAN with a U was up to 1.5 eV too narrow."], "caution": "Some of these results are doubtful; see the notes after them.", "structure": {"cell": {"a": 7.031, "c": 6.79}, "sites": [["In", "1a", 0, 0, 0], ["Sn", "1d", "1/3", "2/3", 0.5], ["V", "1f", "2/3", "1/3", 0.5], ["Br", "6l", 0.3747, 0.0225, 0.7258]], "relaxed_in": "r²SCAN+U+rVV10 (U = 1 eV on V)", "starting_structure": "a calculated one from the Alexandria database"}, "values": {"magnetic_order": "antiferromagnetic", "kind_of_order_is_decided_in_this_method": true, "net_moment_μB_per_formula_unit": 0.0, "site_moments_μB": {"Sn": [0.14, -0.14], "V": [2.4, -2.4], "Br": [0.06, -0.06]}, "with_spin_orbit": {"sizes_of_spin_moments_μB": {"V": 2.4}}, "without_it_on_the_same_k_points": {"sizes_of_spin_moments_μB": {"V": 2.4}}, "list_of_orders": [{"order": "the ground state's order (spins opposed in all of the V–V pairs at 6.77 Å and none at 7.04 Å)", "energy_meV_per_magnetic_atom": -4.5}, {"order": "spins opposed in half of the V–V pairs at 6.77 Å and none at 7.04 Å", "energy_meV_per_magnetic_atom": -1.5}, {"order": "parallel spins", "energy_meV_per_magnetic_atom": 0}, {"order": "spins opposed in all of the V–V pairs at 6.77 Å and 1/3 at 7.04 Å", "energy_meV_per_magnetic_atom": 32}]}, "ground_state": {"method": "r²SCAN+U+rVV10", "program": "dft", "energy_above_hull_meV_per_atom": 118}, "notes_on_the_results": {"notes": ["By their coarse meshes of k-points, the list's energies can be several meV off.", "Spins are opposed in all of the V–V pairs at 6.79 Å and in none at 7.03 Å. The spins form alternating (001) layers, 6.8 Å apart. With its spins parallel, the net moment is 2.07 μB per formula unit, which counts the spin outside the spheres too.", "This is the lowest state found from seven collinear starts. The list's distances and energies, per V, are from rougher runs with fewer k-points, on the structure relaxed from parallel spins. With the two compared states relaxed and with the full k-points, this state lies 4.4 meV per V below parallel spins. The list leaves out further states, from +61 up.", "The electrons with a U may settle in several states, and this is the lowest that a search found in this cell. A run that starts from free atoms' orbitals, with high parallel spins, ends instead in another insulating state. That lies 2 meV per atom above the lowest state that a search of the orbitals finds, with both on a starting guess that a learned potential had relaxed and DFT hadn't."]}}